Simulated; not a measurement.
{"formula": "KBaPO4", "space_group": "Pnma", "property": "Seebeck coefficient against doping and temperature", "of": {"carriers": "holes"}, "method": {"name": "Boltzmann equation at a constant relaxation time, on r²SCAN's bands with spin–orbit coupling", "program": "The DFT code and BoltzTraP2 26.3.1", "known_error": "In our only tests with gaps over 1 eV in r²SCAN, on three oxides and TiCoSb, whose gaps reach 2.2 eV, it fell short of all 14 measured coefficients, typically by a third. Our checks add no k-points between the lines that a note describes, so a value can occasionally be off by several times what they show, above all where many bands cross near an edge, as in a supercell."}, "notes": ["Each mass is that of one parabolic band with as many holes and the same conductivity or Seebeck coefficient.", "The values without an axis are for grains of all orientations side by side.", "While one sign of carrier conducts, the coefficient depends on how the relaxation time changes with energy, and not on its length. The second set of values has scattering in proportion to the density of states, which in doped crystals missed measurements by more, nearly always falling short, and sometimes had the wrong sign.", "Doping only moves the Fermi level in the static crystal's bands, which is crude at 10²¹ per cm³. Phonon drag and polarons are left out, and whether the crystal can be so doped or so heated isn't calculated.", "The remaining notes are on the crystal's structure and ground state.", "The gap in r²SCAN is typically 20 to 30% too narrow, by our tests."], "caution": "Some of these results are doubtful; see the notes after them.", "structure": {"cell": {"a": 7.713, "b": 5.661, "c": 10.004}, "sites": [["K", "4c", 0.1606, 0.25, 0.0853], ["Ba", "4c", 0.4902, 0.25, 0.8062], ["P", "4c", 0.2362, 0.25, 0.4178], ["O", "4c", 0.0354, 0.25, 0.4152], ["O", "4c", 0.3016, 0.25, 0.5645], ["O", "8d", 0.1966, 0.5261, 0.8467]], "relaxed_in": "r²SCAN", "starting_structure": "a measured one from the Crystallography Open Database"}, "values": {"net_doping_per_cm3": [1e+18, 1e+19, 1e+20, 1e+21], "seebeck_coefficient_microvolt_per_K": {"300 K": [772, 573, 376, 184], "600 K": [833, 634, 436, 238], "900 K": [866, 667, 469, 270]}, "seebeck_coefficient_with_scattering_by_density_of_states_microvolt_per_K": {"300 K": [702, 504, 308, 136], "600 K": [798, 600, 402, 208], "900 K": [843, 644, 446, 249]}, "seebeck_coefficient_by_axis_microvolt_per_K": {"a": {"300 K": [805, 606, 408, 207], "600 K": [838, 640, 441, 240], "900 K": [860, 661, 463, 263]}, "b": {"300 K": [747, 549, 352, 164], "600 K": [835, 637, 439, 244], "900 K": [880, 681, 483, 286]}, "c": {"300 K": [764, 566, 368, 176], "600 K": [825, 627, 428, 230], "900 K": [859, 661, 462, 264]}}, "conductivity_over_relaxation_time_1e18_per_ohm_m_s": {"300 K": [0.005, 0.05, 0.49, 4.4], "600 K": [0.0032, 0.032, 0.32, 3.0], "900 K": [0.0023, 0.023, 0.23, 2.2]}, "conductivity_over_relaxation_time_by_axis_1e18_per_ohm_m_s": {"a": {"300 K": [0.0047, 0.047, 0.47, 4.6], "600 K": [0.0035, 0.035, 0.35, 3.3], "900 K": [0.0025, 0.025, 0.25, 2.4]}, "b": {"300 K": [0.0047, 0.046, 0.45, 3.8], "600 K": [0.0027, 0.027, 0.27, 2.5], "900 K": [0.0021, 0.021, 0.21, 2.0]}, "c": {"300 K": [0.0056, 0.056, 0.55, 4.9], "600 K": [0.0034, 0.034, 0.34, 3.2], "900 K": [0.0024, 0.024, 0.24, 2.3]}}, "fermi_level_below_the_valence_band_top_eV": {"300 K": [-0.17, -0.11, -0.05, 0.02], "600 K": [-0.4, -0.28, -0.17, -0.04], "900 K": [-0.65, -0.47, -0.3, -0.11]}, "conductivity_mass_in_electron_masses": {"300 K": [5.7, 5.7, 5.7, 6.4], "600 K": [8.8, 8.8, 8.8, 9.4], "900 K": [12, 12, 12, 13]}, "seebeck_mass_in_electron_masses": {"300 K": [8.6, 8.6, 8.6, 8.3], "600 K": [6.9, 6.9, 6.9, 6.6], "900 K": [5.9, 5.9, 5.9, 5.8]}, "highest_power_factor_over_relaxation_time_1e10_W_per_m_K2_s": {"300 K": 15, "600 K": 17, "900 K": 16}, "doping_at_that_power_factor_per_cm3": {"300 K": 1e+21, "600 K": 1e+21, "900 K": 1e+21}, "seebeck_coefficient_at_that_power_factor_microvolt_per_K": {"300 K": 184, "600 K": 238, "900 K": 270}, "gap_of_these_bands_eV": 5.91}, "ground_state": {"method": "r²SCAN", "program": "dft", "energy_above_hull_meV_per_atom": 0, "magnetic_order": "none"}, "notes_on_the_results": {"notes": ["The holes are so heavy that they may hop rather than move in bands, which the calculation assumes.", "The bands have a gap of 5.91 eV, against a gap of 5.91 eV without spin–orbit coupling.", "Within 0.3 eV of their top, the valence bands have maxima at Γ (one valley), at the zone-boundary point k = (0, 0.5, 0.5) (one valley, shared by 2 bands, 0.02 eV lower), at Γ (one valley, 0.02 eV lower), at the zone-boundary point k = (0.5, 0, 0) (one valley, 0.03 eV lower) and further off at other points. Here k is in the reciprocal axes of the conventional cell. Valleys with a barrier of under 15 meV between them count as one. Where two bands cross, the interpolation can make the crossing look like a valley.", "The sums count the calculated bands' states within 1.2 eV of the band edges, with BoltzTraP2's limit on the Fermi function's argument (fd._FD_XMAX) set to 60. For the second set, our script finds the mean squared velocity at each energy in bins of 0.005 meV, on up to eight randomly shifted k-meshes.", "BoltzTraP2 interpolated the bands from 246 k-points that symmetry leaves distinct, and misses further points near the edges by about 1 meV. The crystal's lattice planes lie up to 10.0 Å apart, so each k-point near a band edge was put on a line of 12 across the zone, at right angles to those planes. As a check, the sums were repeated with lines of half as many, and with a Fourier series that is smoother from one line to the next, each time with other random shifts. That changes the given tables of Seebeck coefficients and conductivities by 4% or less, with a coefficient's size taken as at least 86 μV/K and at most 500.", "The highest power factor is sought among the dopings of 10¹⁷ to 10²¹ per cm³ that give the coefficient the carriers' own sign, and leave the Fermi level within 0.5 eV of the gap. At 300, 600 and 900 K it is still rising at one of those limits."]}, "run_times": {"this_property": ["r²SCAN+SOC single point with band energies, 3 runs (28 atoms, 24 k-points): from 34 s (bands at 29 k-points) to 70 s (bands at 57 k-points) on 16 vCPUs (Intel Xeon), summing to 2.4 min.", "r²SCAN+SOC single point with band energies (28 atoms, 24 k-points, bands at 170 k-points): 98 s on 16 vCPUs (Intel Xeon).", "BoltzTraP2, band interpolation and Boltzmann transport, 3 runs (28 atoms, 17 bands): from 17 s to 23 s (both of those: 246 irreducible k-points) on 4 vCPUs (AMD EPYC), summing to 59 s.", "BoltzTraP2, band interpolation and search for valleys (28 atoms, 17 bands, 82 irreducible k-points): 2 s on 4 vCPUs (Intel Xeon).", "Together these used 68 vCPU-minutes."]}}